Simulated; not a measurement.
{"formula": "Cs3CuBr5", "space_group": "I422", "property": "electric field gradients and quadrupole couplings", "method": {"name": "r²SCAN+U+rVV10 (U = 3 eV on Cu)", "program": "dft", "known_error": "In our tests on 74 crystals, none a known magnet or with a U, 83 quadrupole couplings lay typically 10% from the measured ones, but small ones can be far off, and in four salts with nearly degenerate d orbitals Fe's Mössbauer splittings were mostly 1.6 to 3 times too large."}, "notes": ["The gradients are for atoms at rest. Vzz is the tensor's principal value of largest size. A coupling is the size of eQVzz/h, for the isotope's tabulated quadrupole moment Q (Stone, IAEA, INDC(NDS)-0833, 2021). A site's number counts its element's sites in the structure's order.", "The gradients are those of the magnetic state, whose order, uneven filling of the orbitals or slight distortion can give a site a gradient or an asymmetry that the structure's symmetry forbids. Where it makes a site's atoms differ, the largest is given. An NQR line leaves out the hyperfine field of that order, which would split it.", "The remaining notes are on the crystal's structure and ground state.", "In our tests on five chlorides and bromides, the gap in r²SCAN with a U was up to 1.5 eV too narrow.", "r²SCAN+U+rVV10 can choose the wrong magnetic order, or give one to a crystal that really has none.", "With a U, an order of the d orbitals can distort a crystal far more than it really does."], "caution": "The crystal's structure or ground state is in some doubt; see the notes after the results.", "values": {"sites": {"Cs1": {"Vzz_1e21_V_per_m2": -6.49, "asymmetry": 0.0, "isotope": "133Cs", "quadrupole_coupling_size_MHz": 0.539, "highest_NQR_line_MHz": 0.115}, "Cs2": {"Vzz_1e21_V_per_m2": 1.22, "asymmetry": 0.0, "isotope": "133Cs", "quadrupole_coupling_size_MHz": 0.101, "highest_NQR_line_MHz": 0.022}, "Cs3": {"Vzz_1e21_V_per_m2": -6.81, "asymmetry": 0.1, "isotope": "133Cs", "quadrupole_coupling_size_MHz": 0.565, "highest_NQR_line_MHz": 0.121}, "Cu": {"Vzz_1e21_V_per_m2": -17.5, "asymmetry": 0.02, "Vzz_axis": "at right angles to c", "isotope": "63Cu", "quadrupole_coupling_size_MHz": 93.1, "highest_NQR_line_MHz": 46.6}, "Br1": {"Vzz_1e21_V_per_m2": 1.27, "asymmetry": 0.0, "isotope": "79Br", "quadrupole_coupling_size_MHz": 9.47, "highest_NQR_line_MHz": 4.73}, "Br2": {"Vzz_1e21_V_per_m2": 24.2, "asymmetry": 0.22, "isotope": "79Br", "quadrupole_coupling_size_MHz": 181, "highest_NQR_line_MHz": 91.1}}}, "structure": {"cell": {"a": 9.414, "c": 15.333}, "sites": [["Cs", "2a", 0, 0, 0], ["Cs", "2b", 0, 0, 0.5], ["Cs", "8j", 0.1602, 0.6602, 0.25], ["Cu", "4c", 0, 0.5, 0], ["Br", "4e", 0, 0, 0.2388], ["Br", "16k", 0.1276, 0.3468, 0.4045]], "relaxed_in": "r²SCAN+U+rVV10 (U = 3 eV on Cu)", "starting_structure": "a calculated one from the Alexandria database"}, "ground_state": {"method": "r²SCAN+U+rVV10", "program": "dft", "energy_above_hull_meV_per_atom": 17, "magnetic_order": "ferromagnetic", "kind_of_order_is_decided_in_this_method": false}, "notes_on_the_results": {"notes": ["Among the atoms of Cu, Vzz lies along 2 different directions.", "By Löwdin's projections, Cu's d orbitals hold 9.48 electrons, and dxy + dx²−y² − (dxz + dyz)/2 − dz² is −0.49, with z along the axis of Vzz. These counts move charge from anions to cations, so they compare only between sites with like neighbours, and to about 0.03 electron. A positive imbalance makes Vzz more positive, but uneven p orbitals, which aren't counted, often outweigh it.", "The remaining notes are on the crystal's structure and ground state.", "The crystal's relaxation began in space group I4/mcm with 18 atoms in the primitive cell, and didn't keep that symmetry.", "The magnetic order is undecided, since the lowest states are too close to rank with confidence.", "The electrons with a U may settle in several states, and this is the lowest that a search found in this cell."]}, "run_times": {"this_property": ["r²SCAN+U+rVV10 single point with electric field gradients (18 atoms, 4×4×4 k-mesh, spin-polarised): 66 s on 16 vCPUs (Intel Xeon).", "r²SCAN+U+rVV10 single point (18 atoms, 4×4×4 k-mesh, spin-polarised): 63 s on 16 vCPUs (Intel Xeon).", "Together these used 34 vCPU-minutes."]}}